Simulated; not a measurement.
{"material": "amorphous Hf₀.₉Mg₀.₁O₁.₉ on 4H-SiC", "family": "amorphous insulators on GaN and silicon carbide", "design": {"channel": "4H-SiC", "host": "Hf", "guest": "Mg", "share": 0.1, "nitrogen": 0}, "what": "one cell of amorphous Hf₀.₉Mg₀.₁O₁.₉", "formula": "Hf32Mg4O68", "method": "Quenched from the melt with the learned potential PET-MAD, which also gave the vibrations, and relaxed with its cell in r²SCAN (our DFT code). The gap with vibrations is from one snapshot, so its difference from the gap at rest is noisy. A gap is at Γ. It passes over one filled level for every 20 anions, and up to as many empty ones that are spread over fewer than ten atoms. The optical permittivity is from r²SCAN in VASP.", "check_against_measurements": {"summary": "Barriers for holes were compared with 18 photoemission values from three groups, mostly of simple oxides on GaN. A change of insulator within one group's values was 0.63 eV off, against 1.03 eV for predicting no change, but among the metal oxides alone it was hardly better than predicting no change. Barriers for electrons failed the same check (1.6 eV off, no better than no change), and oxynitrides, the interface's own dipole and the other properties are unchecked.", "properties": {"barrier for holes": {"bar": "missed, with an error in a change of 0.63 eV, where 0.5 was allowed and predicting no change gives 1.03", "least_change_taken_as_resolved": "0.65 eV"}}, "failed": {"barrier for electrons": "an error in a change of 1.63 eV, against a bar of 0.50 and 1.60 for predicting no change"}}, "known_limit": "Against 12 measured cases on GaN and SiC, ten of this method's conduction edges were within about 0.8 eV, as often high as low. MgO's was about 3 eV too low, and that of an oxide of Al and Ti 1.5 eV too high. So a change in the barrier for electrons between insulators was no better than predicting none.", "caveats": ["By our own rule, a cell is partly crystallised if its cations' strongest Bragg peak is over half a perfect crystal's. Glassy ones have 0.15 to 0.4 of it, and some lie between.", "The hybrid's gaps of these glasses can miss those of real films by about 2 eV either way. Silica's is 9.9 eV against a measured 8.9 (Afanas'ev and Stesmans, 2000), and MgO's barriers on GaN are 2.3 eV for holes and 0.1 for electrons, against a measured 1.2 and 2.8 (Supardan and colleagues, 2019)."], "quench_ps": 13.8, "partly_crystallised": false, "density_g_cm3": 8.739, "optical_permittivity_zz": 4.077, "gap_ev": {"r2scan": 4.594, "hse06": 5.696, "dielectric_dependent_pbe0": 6.414, "dielectric_dependent_pbe0_with_vibrations": 5.779}, "cations": {"Hf": {"anions_around": 6.438, "median_bond_angstrom": 2.111}, "Mg": {"anions_around": 5.25, "median_bond_angstrom": 2.068}}, "largest_force_left_ev_angstrom": 0.02, "structure_from_learned_potential": {"lattice_angstrom": [[10.951, 0.0, 0.0], [0.0, 10.951, 0.0], [0.0, 0.0, 10.951]], "sites_fractional": [["O", 0.2694, 0.6673, 0.3822], ["Hf", 0.5717, 0.3498, 0.4175], ["Hf", 0.2995, 0.9928, 0.1276], ["Hf", 0.0103, 0.3037, 0.4686], ["O", 0.6166, 0.5671, 0.7385], ["O", 0.5695, 0.2385, 0.2651], ["O", 0.9415, 0.3206, 0.6411], ["Hf", 0.5274, 0.7654, 0.1386], ["Hf", 0.5577, 0.1731, 0.6669], ["Mg", 0.7083, 0.2313, 0.9273], ["O", 0.6006, 0.1835, 0.4857], ["O", 0.878, 0.0528, 0.6753], ["Hf", 0.9921, 0.2559, 0.0335], ["Hf", 0.2357, 0.6436, 0.1927], ["O", 0.2938, 0.8669, 0.5959], ["O", 0.3785, 0.1568, 0.5925], ["O", 0.9275, 0.1308, 0.4481], ["O", 0.2197, 0.9097, 0.9693], ["Hf", 0.7619, 0.9423, 0.7677], ["O", 0.9652, 0.4678, 0.39], ["Hf", 0.2389, 0.045, 0.5544], ["Hf", 0.5219, 0.0697, 0.3256], ["O", 0.5223, 0.9541, 0.1786], ["O", 0.5468, 0.7391, 0.5141], ["O", 0.9212, 0.8998, 0.3846], ["Mg", 0.299, 0.8385, 0.401], ["O", 0.8952, 0.2788, 0.8632], ["Mg", 0.5081, 0.0082, 0.9107], ["O", 0.3252, 0.4635, 0.7053], ["Hf", 0.6684, 0.6875, 0.8674], ["O", 0.6031, 0.3913, 0.9555], ["O", 0.6433, 0.0851, 0.8198], ["Hf", 0.7949, 0.5052, 0.3252], ["O", 0.1194, 0.9846, 0.1546], ["O", 0.435, 0.961, 0.4467], ["O", 0.1452, 0.2133, 0.5845], ["O", 0.3348, 0.8213, 0.1961], ["Hf", 0.894, 0.7634, 0.2429], ["O", 0.8987, 0.9392, 0.1648], ["O", 0.2058, 0.4729, 0.2484], ["O", 0.3865, 0.3225, 0.1163], ["O", 0.6632, 0.5064, 0.4678], ["Hf", 0.9629, 0.718, 0.704], ["O", 0.6149, 0.8106, 0.7412], ["O", 0.0267, 0.0982, 0.9248], ["O", 0.97, 0.757, 0.0614], ["Hf", 0.0222, 0.0399, 0.3028], ["O", 0.0735, 0.6962, 0.5663], ["O", 0.6343, 0.4624, 0.2192], ["Hf", 0.7248, 0.9539, 0.0992], ["O", 0.1192, 0.2176, 0.3415], ["O", 0.1782, 0.6182, 0.0158], ["Hf", 0.7038, 0.6651, 0.5553], ["O", 0.062, 0.6885, 0.2744], ["O", 0.3736, 0.4577, 0.929], ["O", 0.3781, 0.0931, 0.9947], ["O", 0.5996, 0.6212, 0.026], ["O", 0.5005, 0.3588, 0.6012], ["O", 0.0319, 0.4279, 0.0459], ["Hf", 0.1135, 0.5891, 0.4311], ["O", 0.7165, 0.0402, 0.315], ["O", 0.8279, 0.9623, 0.9435], ["O", 0.6397, 0.9973, 0.602], ["O", 0.9364, 0.1692, 0.1917], ["O", 0.0534, 0.8342, 0.8196], ["Hf", 0.5047, 0.4228, 0.7841], ["Hf", 0.3092, 0.2581, 0.9519], ["Hf", 0.307, 0.3354, 0.5736], ["Hf", 0.7544, 0.2153, 0.2207], ["O", 0.5927, 0.8526, 0.9816], ["O", 0.1779, 0.2291, 0.0888], ["Hf", 0.2581, 0.2967, 0.2509], ["Mg", 0.7418, 0.4812, 0.0564], ["O", 0.3063, 0.706, 0.7997], ["Hf", 0.4879, 0.8779, 0.6123], ["O", 0.4182, 0.6105, 0.1647], ["Hf", 0.2325, 0.5561, 0.843], ["O", 0.1608, 0.4267, 0.5062], ["O", 0.1694, 0.9737, 0.4025], ["O", 0.0463, 0.5763, 0.8122], ["Hf", 0.8274, 0.4174, 0.7508], ["O", 0.4139, 0.9565, 0.771], ["O", 0.8077, 0.6765, 0.3963], ["Hf", 0.9836, 0.588, 0.9942], ["O", 0.8174, 0.5362, 0.9044], ["O", 0.8094, 0.319, 0.0799], ["O", 0.6759, 0.315, 0.7403], ["O", 0.3475, 0.1148, 0.2612], ["O", 0.4438, 0.2465, 0.8108], ["O", 0.8251, 0.7647, 0.8323], ["Hf", 0.812, 0.9972, 0.4956], ["O", 0.8217, 0.8278, 0.6032], ["O", 0.1636, 0.2834, 0.8396], ["O", 0.6755, 0.1233, 0.0712], ["Hf", 0.0329, 0.1781, 0.7514], ["Hf", 0.497, 0.4606, 0.0923], ["Hf", 0.2421, 0.8773, 0.7911], ["O", 0.777, 0.3233, 0.3689], ["O", 0.847, 0.5752, 0.6509], ["O", 0.8538, 0.5805, 0.1635], ["O", 0.3805, 0.3445, 0.3988], ["O", 0.1511, 0.0275, 0.7138], ["O", 0.6996, 0.7883, 0.1977], ["Hf", 0.0216, 0.9251, 0.9949]]}, "structure_after_r2scan": {"lattice_angstrom": [[10.682, 0.136, -0.09], [0.136, 11.166, -0.235], [-0.09, -0.235, 10.994]], "sites_fractional": [["O", 0.2758, 0.6739, 0.3848], ["Hf", 0.5857, 0.3419, 0.4409], ["Hf", 0.2985, 0.9936, 0.1196], ["Hf", 0.9997, 0.3128, 0.4636], ["O", 0.6159, 0.5512, 0.7495], ["O", 0.5669, 0.2385, 0.2888], ["O", 0.9359, 0.3232, 0.6387], ["Hf", 0.5246, 0.7666, 0.1319], ["Hf", 0.5647, 0.1643, 0.6711], ["Mg", 0.709, 0.2288, 0.9241], ["O", 0.6523, 0.182, 0.5069], ["O", 0.8738, 0.053, 0.6746], ["Hf", 0.9928, 0.2562, 0.0327], ["Hf", 0.2381, 0.6469, 0.1991], ["O", 0.292, 0.8715, 0.5864], ["O", 0.3882, 0.1468, 0.5825], ["O", 0.9258, 0.1389, 0.4477], ["O", 0.2212, 0.9104, 0.9629], ["Hf", 0.7676, 0.9318, 0.7647], ["O", 0.9676, 0.4786, 0.3892], ["Hf", 0.2351, 0.0478, 0.5533], ["Hf", 0.5163, 0.0666, 0.3181], ["O", 0.5113, 0.9574, 0.1666], ["O", 0.5404, 0.7319, 0.5071], ["O", 0.9082, 0.9117, 0.3868], ["Mg", 0.2983, 0.8437, 0.3922], ["O", 0.8987, 0.285, 0.8601], ["Mg", 0.509, 0.0093, 0.9094], ["O", 0.3227, 0.4575, 0.7097], ["Hf", 0.6676, 0.6853, 0.867], ["O", 0.6026, 0.3892, 0.9581], ["O", 0.6458, 0.0778, 0.8183], ["Hf", 0.7948, 0.5099, 0.3219], ["O", 0.1167, 0.9956, 0.1496], ["O", 0.4454, 0.9535, 0.4342], ["O", 0.1449, 0.2139, 0.5845], ["O", 0.3276, 0.8225, 0.1916], ["Hf", 0.892, 0.7679, 0.246], ["O", 0.8974, 0.9384, 0.1666], ["O", 0.2123, 0.4789, 0.2569], ["O", 0.392, 0.3253, 0.1221], ["O", 0.6647, 0.5058, 0.4662], ["Hf", 0.9643, 0.7105, 0.7058], ["O", 0.6217, 0.7949, 0.7269], ["O", 0.0212, 0.0977, 0.9226], ["O", 0.9792, 0.7594, 0.0672], ["Hf", 0.0126, 0.0446, 0.299], ["O", 0.0867, 0.6828, 0.5777], ["O", 0.6467, 0.4441, 0.2071], ["Hf", 0.7189, 0.9606, 0.1017], ["O", 0.1133, 0.2278, 0.3374], ["O", 0.1834, 0.6132, 0.0208], ["Hf", 0.7064, 0.6712, 0.5534], ["O", 0.0614, 0.6897, 0.2833], ["O", 0.3709, 0.4556, 0.9336], ["O", 0.3741, 0.0945, 0.9922], ["O", 0.5937, 0.6218, 0.0225], ["O", 0.5031, 0.3461, 0.6084], ["O", 0.0259, 0.4291, 0.0497], ["Hf", 0.1259, 0.5849, 0.4322], ["O", 0.7114, 0.0486, 0.2936], ["O", 0.8247, 0.9616, 0.945], ["O", 0.638, 0.9873, 0.6025], ["O", 0.9276, 0.1687, 0.1858], ["O", 0.0472, 0.841, 0.8143], ["Hf", 0.5046, 0.415, 0.7913], ["Hf", 0.3108, 0.2585, 0.9557], ["Hf", 0.3047, 0.3286, 0.5768], ["Hf", 0.7442, 0.2284, 0.2114], ["O", 0.5915, 0.8498, 0.9761], ["O", 0.1792, 0.235, 0.0916], ["Hf", 0.2598, 0.3012, 0.2559], ["Mg", 0.7444, 0.4782, 0.0521], ["O", 0.3028, 0.7071, 0.7986], ["Hf", 0.4875, 0.8734, 0.6047], ["O", 0.4265, 0.6147, 0.1769], ["Hf", 0.2344, 0.561, 0.8444], ["O", 0.1604, 0.4237, 0.5076], ["O", 0.1664, 0.9812, 0.3968], ["O", 0.046, 0.5758, 0.8186], ["Hf", 0.8214, 0.4196, 0.7524], ["O", 0.4162, 0.9467, 0.7701], ["O", 0.8005, 0.6806, 0.3934], ["Hf", 0.9842, 0.5885, 0.0008], ["O", 0.8163, 0.538, 0.9065], ["O", 0.8076, 0.3152, 0.0704], ["O", 0.6772, 0.3064, 0.7489], ["O", 0.3439, 0.1187, 0.2573], ["O", 0.443, 0.2413, 0.8119], ["O", 0.8271, 0.7596, 0.8408], ["Hf", 0.8039, 0.0216, 0.4973], ["O", 0.8314, 0.818, 0.6108], ["O", 0.1614, 0.2772, 0.8441], ["O", 0.6635, 0.1266, 0.0659], ["Hf", 0.029, 0.1797, 0.7505], ["Hf", 0.4941, 0.4634, 0.0936], ["Hf", 0.2395, 0.8775, 0.7835], ["O", 0.7948, 0.3279, 0.3673], ["O", 0.8415, 0.5733, 0.6536], ["O", 0.8508, 0.5869, 0.1631], ["O", 0.3834, 0.339, 0.4095], ["O", 0.1494, 0.0296, 0.7113], ["O", 0.6958, 0.7969, 0.1964], ["Hf", 0.0168, 0.9267, 0.9936]]}, "run_times": ["r²SCAN and HSE06 on the channel's crystal in our DFT code (8 atoms): 8 s on 16 vCPUs (Intel Xeon).", "melt, quench and vibrations of the glass with PET-MAD, 6 runs (104 atoms): 1,799 to 2,653 s each on 4 vCPUs (AMD EPYC).", "r²SCAN relaxation of the glass in our DFT code, 6 runs (104 atoms): 200 to 712 s each on 16 vCPUs (AMD EPYC).", "levels of the glass in our DFT code, once with HSE06 and twice with dielectric-dependent PBE0, 6 runs (104 atoms): 451 to 629 s each on 16 vCPUs (AMD EPYC).", "melt and quench of the insulator on the channel with PET-MAD, 10 runs (273 atoms): 1,265 to 5,792 s each on 16 vCPUs (AMD EPYC).", "r²SCAN relaxation of the stack in our DFT code, 10 runs (369 atoms): 185 to 713 s each on 16 vCPUs (AMD EPYC, Intel Xeon)."]}